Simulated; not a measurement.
{"property": "adsorption energy", "adsorbate": "tBuNH2", "adsorbate_name": "tert-butylamine", "adsorbate_formula": "C4H11N", "surface": "a free monolayer of MoS₂", "series": ["Adsorption of ammonia and the primary amines, RNH2, on a free monolayer of MoS₂, changing the group R"], "definition": "The energy of the slab with one adsorbate, less those of the relaxed clean slab and the free adsorbate, so that a negative one means binding. It has no zero-point, thermal or spin–orbit term.", "method": "Plane-wave PAW DFT, with a dipole correction and Gaussian smearing of 0.01 eV, extrapolated to none. r²SCAN+rVV10 relaxed the slabs at a cutoff of 570 eV with a shifted 2×2 mesh. rev-vdW-DF2, RPBE-D3, HSE06-D3 and ωB97M-V are self-consistent single points on those structures, at 510 eV (570 for ωB97M-V). D3 is the dftd3 library's, with zero damping for RPBE and Becke–Johnson damping for HSE06. The free adsorbate is in a box, at Γ, relaxed from a conformer that the learned potential OrbMol chose. The DFT code's cutoffs are the middle of a smooth edge, and its single points have its search for lower electronic states. The slab's runs have no spin, and that with the adsorbate was tested for a magnetic state.", "slab": "The sheet has the bulk crystal's lattice, and one atom is held so that it can't drift. Its cell has 32 S and 16 Mo, and one adsorbate on one side, which is 0.72 per nm².", "search": "The learned potential PET-MAD with D3 and another learned potential proposed poses from 240 starts and 48 further moves. DFT took a few steps in 10 trials, and went on to relax 4. The search was for the whole molecule, and didn't look for its reactions, whose products may lie much lower. Starts were put in contact, so a barrier may lie between the gas and a structure here.", "known_errors": "Against 9 measured energies of hydrocarbons, N₂ and CO on graphite or graphene, r²SCAN+rVV10 passed our check. It missed them by 0.01 eV on average (3% of their mean), and changes between like cases by 0.02 eV (7%). The other methods' errors in the energies were 6% in rev-vdW-DF2 and 6% in RPBE-D3. No other layered crystal was checked, so this case counts as unchecked. In 76 adsorptions of molecules on silicon and, less often, its oxide and nitride, mostly weak ones, the mean differences from our values corrected to CCSD(T) were 8% (0.05 eV) for r²SCAN+rVV10, 10% for rev-vdW-DF2, 12% for ωB97M-V, 15% for RPBE-D3 and 17% for HSE06-D3. In 70 random cases, two searches that were at least as thorough as this one differed by over 0.05 eV in five (by up to 1.2 eV, or about 50%), and in a sixth only one of them found a minimum with the molecule whole. So a lower structure is missed in a few per cent or more. In 25 cases, 1.3 to 2 times the area moved the energy by 0.02 eV on average (1%), and 0.19 at most. In 27 cases on nine crystalline faces, a slab half as thick again moved it by 0.01 eV on average (1%) and 0.08 at most, but on rutile TiO₂(110) the thickness moved it by up to 0.3 eV (12%).", "adsorption_energy_eV": {"r²SCAN+rVV10": -0.38, "rev-vdW-DF2": -0.37, "RPBE-D3": -0.39, "HSE06-D3": -0.48, "ωB97M-V": -0.43}, "agreement": "The 5 functionals agree on the sign. They span 0.11 eV, or 29% of r²SCAN+rVV10's value.", "in_r²SCAN+rVV10": {"geometry": {"about": "A bond here is a distance within 0.4 Å of the sum of two covalent radii, or 0.3 Å with H.", "binding": "No atom of it is within bonding distance of the surface, and it has no ordinary hydrogen bond.", "pair_that_comes_nearest_to_a_bond_ang": {"adsorbate N to surface S": 3.26}, "height_of_its_lowest_N_over_the_outermost_S_ang": 2.69, "largest_move_in_the_slab_but_for_H_ang": {"S": 0.01}, "shortest_distance_to_its_periodic_images_ang": 8.38}, "parts_of_the_energy_eV": {"straining_the_slab": 0.0, "straining_the_adsorbate": 0.0, "joining_the_two_in_those_shapes": -0.38}, "rVV10's_term_within_the_whole_eV": -0.27, "bader_charges_e": {"net_on_the_adsorbate's_atoms": 0.04}, "dipole_of_the_free_adsorbate_debye": 1.21, "shift_of_the_vacuum_level_on_adsorption_eV": -0.43, "other_relaxed_structures": [{"binding": "No atom of it is within bonding distance of the surface. It donates 1 hydrogen bond.", "energy_from_the_same_zero_eV": -0.31}], "structure": {"about": "In Å, from the slab's nearest atom, with z along the outward normal.", "cell_ang": [[12.693, 0.0, 0.0], [-6.346, 10.992, 0.0], [0.0, 0.0, 24.0]], "adsorbate": ["C 0.34 0.94 3.61", "C 1.59 0.09 3.77", "C 2.84 0.95 3.60", "C 1.60 -0.57 5.16", "N 1.60 -0.92 2.70", "H 0.35 1.45 2.64", "H -0.56 0.32 3.66", "H 0.27 1.69 4.40", "H 2.90 1.71 4.39", "H 3.75 0.34 3.65", "H 2.82 1.46 2.64", "H 0.72 -1.20 5.29", "H 1.60 0.18 5.96", "H 2.49 -1.19 5.28", "H 2.41 -1.52 2.78", "H 0.78 -1.52 2.78"], "nearest_atoms_of_the_slab": ["S 0.00 0.00 0.00", "S 3.19 0.00 0.00", "S 1.59 -2.76 0.00", "S 1.59 2.75 0.01", "S -1.58 2.74 0.00", "S 4.77 2.74 0.00", "S 4.77 -2.75 0.01", "S -1.58 -2.75 0.01", "Mo 1.59 0.91 -1.55", "Mo 3.18 -1.83 -1.55"]}}, "orbital_levels_from_the_vacuum_eV": {"about": "A thin slab's edges differ from a thick crystal's, and may be those of either face. An empty level within 1.2 eV of the vacuum is left out.", "r²SCAN+rVV10": {"clean_slab_over_the_whole_zone": {"highest_filled": -6.16, "lowest_empty": -4.4}, "free_adsorbate": {"highest_filled": -5.71}, "clean_slab_on_the_mesh": {"highest_filled": -6.19, "lowest_empty": -4.34}, "with_the_adsorbate_on_the_mesh": {"highest_filled": -5.64, "lowest_empty": -3.91, "shares_of_those_on_the_adsorbate": [0.39, 0.0]}}, "HSE06": {"clean_slab_over_the_whole_zone": {"highest_filled": -6.38, "lowest_empty": -4.23}, "free_adsorbate": {"highest_filled": -6.51}, "clean_slab_on_the_mesh": {"highest_filled": -6.44, "lowest_empty": -4.16}, "with_the_adsorbate_on_the_mesh": {"highest_filled": -6.02, "lowest_empty": -3.77, "shares_of_those_on_the_adsorbate": [0.09, 0.0]}}}, "runs_below": "They are those on the slab with its adsorbate, and any that ran out of memory. The references' had like inputs, and are left out with their warnings. The first steps were stopped after six on purpose, which the DFT code can call a failure.", "run_times": ["relaxations with a learned potential, and not DFT (64 atoms): 16 s on one shared H100.", "search for poses with the learned potential PET-MAD-S 1.6.0 and D3 (64 atoms): 594 s on 16 vCPUs (Intel Xeon).", "r²SCAN+rVV10 first steps from several poses in the DFT code, 3 runs (64 atoms): 248 to 671 s each on 8 vCPUs (AMD EPYC).", "r²SCAN+rVV10 relaxation, 4 runs (64 atoms): 43 to 72 s each on 8 vCPUs (AMD EPYC, Intel Xeon).", "r²SCAN+rVV10 single point, 3 runs (64 atoms): 949 to 1,808 s each on 8 vCPUs (Intel Xeon).", "rev-vdW-DF2 and RPBE single points (64 atoms): 130 s on 8 vCPUs (Intel Xeon).", "HSE06 single point (64 atoms): 1,043 s on 8 vCPUs (AMD EPYC).", "run in the DFT code that needed more memory: 848 s on 8 vCPUs (AMD EPYC).", "ωB97M-V single point (64 atoms): 1,925 s on 16 vCPUs (AMD EPYC)."]}